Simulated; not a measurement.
{"formula": "KAlH4P4O14", "space_group": "P-1", "property": "Seebeck coefficient against doping and temperature", "of": {"carriers": "holes"}, "method": {"name": "Boltzmann equation at a constant relaxation time, on HSE06's bands with spin–orbit coupling, as our own script fitted them to its levels and r²SCAN's", "program": "The DFT code and BoltzTraP2 26.3.1", "known_error": "In our only tests with gaps over 1 eV in r²SCAN, on three oxides and TiCoSb, whose gaps reach 2.2 eV, it fell short of all 14 measured coefficients, typically by a third."}, "notes": ["BoltzTraP2 interpolated the bands from 382 k-points that symmetry leaves distinct, and misses further points near the edges by about 1 meV.", "Each mass is that of one parabolic band with as many holes and the same conductivity or Seebeck coefficient.", "The values without an axis are for grains of all orientations side by side. In so low a symmetry the axes are the conductivity's principal ones, which are found anew at each doping and temperature.", "While one sign of carrier conducts, the coefficient depends on how the relaxation time changes with energy, and not on its length. The second set of values has scattering in proportion to the density of states, which in doped crystals missed measurements by more, nearly always falling short, and sometimes had the wrong sign.", "Doping only moves the Fermi level in the static crystal's bands, which is crude at 10²¹ per cm³. Phonon drag and polarons are left out, and whether the crystal can be so doped or so heated isn't calculated.", "The remaining notes are on the crystal's structure and ground state.", "The gap in r²SCAN+rVV10 is typically 20 to 30% too narrow, by our tests."], "caution": "Some of these results are doubtful; see the notes after them.", "values": {"net_doping_per_cm3": [1e+18, 1e+19, 1e+20, 1e+21], "seebeck_coefficient_microvolt_per_K": {"300 K": [736, 538, 341, 149], "600 K": [781, 582, 384, 182], "900 K": [805, 607, 408, 207]}, "seebeck_coefficient_with_scattering_by_density_of_states_microvolt_per_K": {"300 K": [678, 480, 286, 123], "600 K": [765, 566, 369, 175], "900 K": [796, 598, 400, 201]}, "seebeck_coefficient_by_axis_microvolt_per_K": {"best conducting": {"300 K": [741, 543, 346, 155], "600 K": [783, 585, 386, 183], "900 K": [803, 604, 405, 203]}, "second": {"300 K": [721, 523, 325, 132], "600 K": [771, 573, 374, 174], "900 K": [809, 610, 412, 214]}, "third": {"300 K": [736, 537, 339, 142], "600 K": [787, 589, 390, 192], "900 K": [832, 633, 435, 239]}}, "conductivity_over_relaxation_time_1e18_per_ohm_m_s": {"300 K": [0.0072, 0.072, 0.71, 6.4], "600 K": [0.005, 0.05, 0.5, 4.6], "900 K": [0.0037, 0.037, 0.36, 3.3]}, "conductivity_over_relaxation_time_by_axis_1e18_per_ohm_m_s": {"best conducting": {"300 K": [0.016, 0.16, 1.5, 14], "600 K": [0.011, 0.11, 1.1, 10], "900 K": [0.0083, 0.083, 0.82, 7.5]}, "second": {"300 K": [0.005, 0.05, 0.49, 4.2], "600 K": [0.0031, 0.031, 0.31, 2.7], "900 K": [0.0023, 0.023, 0.22, 2.0]}, "third": {"300 K": [0.00093, 0.0093, 0.092, 0.8], "600 K": [0.00065, 0.0065, 0.064, 0.58], "900 K": [0.00051, 0.0051, 0.051, 0.47]}}, "fermi_level_below_the_valence_band_top_eV": {"300 K": [-0.16, -0.1, -0.04, 0.03], "600 K": [-0.38, -0.26, -0.14, -0.01], "900 K": [-0.61, -0.43, -0.25, -0.06]}, "conductivity_mass_in_electron_masses": {"300 K": [3.9, 3.9, 4.0, 4.4], "600 K": [5.6, 5.6, 5.6, 6.2], "900 K": [7.7, 7.7, 7.7, 8.4]}, "seebeck_mass_in_electron_masses": {"300 K": [6.5, 6.5, 6.5, 6.1], "600 K": [4.6, 4.6, 4.6, 4.1], "900 K": [3.7, 3.7, 3.7, 3.4]}, "highest_power_factor_over_relaxation_time_1e10_W_per_m_K2_s": {"300 K": 15, "600 K": 15, "900 K": 14}, "doping_at_that_power_factor_per_cm3": {"300 K": 7e+20, "600 K": 9e+20, "900 K": 1e+21}, "seebeck_coefficient_at_that_power_factor_microvolt_per_K": {"300 K": 178, "600 K": 196, "900 K": 207}, "gap_of_these_bands_eV": 7.82}, "structure": {"cell": {"a": 4.849, "b": 7.377, "c": 7.648, "alpha": 82.54, "beta": 84.25, "gamma": 74.63}, "sites": [["K", "1a", 0, 0, 0], ["Al", "1c", 0, 0.5, 0], ["H", "2i", 0.1224, 0.7878, 0.4156], ["H", "2i", 0.3093, 0.9965, 0.616], ["P", "2i", 0.3156, 0.2368, 0.3175], ["P", "2i", 0.4214, 0.6085, 0.2294], ["O", "2i", 0.1667, 0.2779, 0.1478], ["O", "2i", 0.1638, 0.1614, 0.4794], ["O", "2i", 0.2483, 0.629, 0.0709], ["O", "2i", 0.2644, 0.4111, 0.8129], ["O", "2i", 0.3054, 0.7807, 0.3364], ["O", "2i", 0.3696, 0.4319, 0.3606], ["O", "2i", 0.3817, 0.8982, 0.7174]], "relaxed_in": "r²SCAN+rVV10", "starting_structure": "a calculated one from the Materials Project"}, "ground_state": {"method": "r²SCAN+rVV10", "program": "dft", "energy_above_hull_meV_per_atom": 0, "magnetic_order": "none"}, "notes_on_the_results": {"notes": ["The bands are r²SCAN's, corrected by a fit to HSE06's own levels at 40 k-points. Near the edges the fit misses a point that is left out of it by about 1 meV, on average.", "The bands have a gap of 7.82 eV, against a gap of 6.64 eV in r²SCAN with spin–orbit coupling.", "Within 0.3 eV of their top, the valence bands have maxima at the zone-boundary point k = (0.5, 0, 0.5) (one valley), at the zone-boundary point k = (0, 0.5, 0) (one valley, 0.23 eV lower) and at the zone-boundary point k = (0, 0.5, 0) (one valley, 0.26 eV lower). Here k is in the reciprocal axes of the conventional cell. Valleys with a barrier of under 15 meV between them count as one.", "The highest power factor is sought among the dopings of 10¹⁷ to 10²¹ per cm³ that give the coefficient the carriers' own sign, and leave the Fermi level within 0.5 eV of the gap. At 900 K it is still rising at one of those limits."]}, "run_times": {"this_property": ["r²SCAN single point (24 atoms, 40 k-points): 15 s on 4 vCPUs (AMD EPYC).", "r²SCAN single point (24 atoms, 168 k-points): 13 s on 16 vCPUs (AMD EPYC).", "r²SCAN single point with band energies, 3 runs (24 atoms, 40 k-points): from 6 s (bands at 15 k-points) to 11 s (bands at 155 k-points) on 16 vCPUs (AMD EPYC), summing to 27 s.", "r²SCAN+SOC single point with band energies, 7 runs (24 atoms, 40 k-points): from 17 s (bands at 10 k-points) to 56 s (bands at 102 k-points) on 16 vCPUs (AMD EPYC), summing to 4.3 min.", "Gaussian-process model of a hybrid's correction to the bands, 3 runs: 3 to 4 s each on 4 vCPUs, summing to 10 s.", "HSE06+SOC single point with band energies, 2 runs (24 atoms, 18 k-points, light settings): 1.9 min (bands at 12 k-points) and 2.2 min (bands at 18 k-points) on 16 vCPUs (AMD EPYC).", "BoltzTraP2, band interpolation and Boltzmann transport (24 atoms, 11 bands, 382 irreducible k-points): 9 s on 4 vCPUs (AMD EPYC).", "BoltzTraP2, band interpolation and search for valleys (24 atoms, 11 bands, 382 irreducible k-points): 5 s on 4 vCPUs (AMD EPYC).", "Together these used 2.5 vCPU-hours."]}}